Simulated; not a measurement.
{"title": "Si₃H₈(g) → SiH(SiH₃)₂* + H*, at the two atoms of one dimer (bare Ge and bare Ge) on otherwise Cl-covered Ge(001)-2×1", "sort": "dissociative adsorption", "process": "epitaxy on Ge from the vapour, or its doping, pretreatment or contamination", "equation": "Si₃H₈(g) → SiH(SiH₃)₂* + H*", "surface": "Cl-covered Ge(001)-2×1: rows of dimers, eight to a cell. Each dangling bond bears Cl, except at the reacting site. The site is the two atoms of one dimer (Ge and Ge), which are bare. What it costs to uncover a site isn't counted. In the equation, * marks a group on the surface.", "molecules": ["trisilane"], "series": [{"series": "dissociative adsorption, as the cover of the other sites changes (reaction: Si₃H₈(g) → SiH(SiH₃)₂* + H*; crystal: Ge; face: (001)-2×1; at the two atoms of one dimer (bare Ge and bare Ge))", "what_changes": "the cover of the other sites", "here": "Cl"}, {"series": "dissociative adsorption, as the crystal changes (reaction: Si₃H₈(g) → SiH(SiH₃)₂* + H*; face: (001)-2×1; cover of the other sites: Cl; site: the two atoms of one dimer)", "what_changes": "the crystal", "here": "Ge, at the two atoms of one dimer (bare Ge and bare Ge)"}, {"series": "dissociative adsorption, as the reaction changes (crystal: Ge; face: (001)-2×1; cover of the other sites: Cl; at the two atoms of one dimer (bare Ge and bare Ge))", "what_changes": "the reaction", "here": "Si₃H₈(g) → SiH(SiH₃)₂* + H*"}], "method": {"slab": "The slab has 7 atomic layers, and was built at the bulk's r²SCAN+rVV10 lattice constants. Its lowest two layers are held, as is the underside's ending of H. The top's reconstruction and cover were chosen, and weren't tested against others. For this record DFT relaxed all but the 64 held atoms of the slab's 158 (Ge₁₁₂H₃₂Cl₁₄), in a periodic cell of 16.00 by 16.00 Å at 90° (2.56 nm²) that is 30 Å high.", "dft": "Plane-wave PAW DFT in our DFT code, with a cutoff of 510 eV (around which the plane waves fade out), the single k-point (0.25, 0.25), Gaussian smearing of 0.02 eV and a dipole correction. Each gas is one molecule in a box, at the same cutoff. Structures were converged on r²SCAN+rVV10's own forces, to 0.03 eV/Å unless a doubt says otherwise, by our optimiser, in which a learned potential only chooses the next point. Each energy is then a single point with a search for lower electronic states, magnetic ones included. The values in HSE06-D3(BJ), rev-vdW-DF2 and RPBE are such single points on r²SCAN+rVV10's structures, and not those methods' own minima or saddles. RPBE has no dispersion term, so can put a state that dispersion binds, as it does a large adsorbed molecule, far too high.", "search": "Paths were searched with the potential PET-MAD (PET-MAD-S 1.6, learned from r²SCAN without spin), with D3(BJ) added. From 2 choices of reacting atoms it relaxed 112 poses with the bonds half made, tried to climb from 18 of them to saddles, and drove the bonds from 26 other starts, and found 7 paths, repeats included. 3 of the lowest paths were then tried in DFT. The record gives one that runs downhill from the gas if there is one, and otherwise the lowest, preferring those without side reactions. Each saddle has a negative curvature in DFT, and was followed down on both sides. A lower path, or another reaction altogether, may exist. Any barrier between the gas and the path's start wasn't searched for in DFT.", "clusters": "A value “on a cluster” is the slab's in HSE06-D3(BJ), plus the named method's less HSE06-D3(BJ)'s on H23ClGe10Si3, which is cut from each structure around the reacting atoms, with H on its 15 cut bonds. A gas is its own cluster. Those runs are our DFT code's, all-electron and scalar-relativistic, with the functionals in x2c-TZVPPall with added diffuse functions, and with no counterpoise correction. Whatever the cluster leaves out, such as most of a molecule's binding by dispersion, stays the hybrid's. As a test of the cut, the change from r²SCAN+rVV10 to HSE06-D3(BJ) in the barrier differs by 0.01 eV between cluster and slab, or 2% of that value.", "zero_point_terms": "They are harmonic, from the vibrations of 17 atoms at and around the reacting bonds, with all the others held. Each is for r²SCAN+rVV10's own states, and needn't suit a method whose value is between others.", "warnings": "The optimiser's points go through the program's interface for dynamics, which can warn of a trajectory's energy whenever the search jumps to an unrelated structure. A real change of electronic state at a given structure shows against its single point, and is then listed as a doubt."}, "known_errors": ["This sort of step missed our check against measurements. Against 3 measured activation energies of hydrides' and HCl's sticking on Si(001) and Ge(001), with zero-point terms added and the lowest of our mechanisms for each, r²SCAN+rVV10 was off by 0.33 eV on average (98% of their mean size), and too low in each. On the same structures the error was 0.26 eV (77%) in HSE06-D3(BJ), 0.21 eV (62%) in rev-vdW-DF2, 0.19 eV (57%) in RPBE. An apparent activation energy of sticking is only a rough measure of the saddle's energy from the gas.", "In 94 random steps of this kind, a second search with two to four times the tries found a path more than 0.1 eV lower, or one with no barrier, in 6, where barriers averaged 1.0 eV. Six slower ones hadn't ended, and neither search can find a mechanism that wasn't among its routes.", "On our structures, mostly of non-metals, VASP's single points repeated 133 of r²SCAN+rVV10's barriers to 0.008 eV on average (1% of their mean size), and 159 reaction energies to 0.012 eV (1%). A finer k-mesh moved such values by under 0.01 eV on average (under 1%), and by 0.17 eV at most.", "Energies are electronic ones, extrapolated to no smearing, with no zero-point, thermal or entropy terms and no spin–orbit coupling. They hold for this slab and coverage, and the slab's size wasn't varied for this case."], "reacting_bonds": {"site_and_mechanism": "SiH(SiH₃)₂ goes to a surface Ge atom and H to the other", "bonds_to_form": ["Si159–Ge12", "H168–Ge11"], "bonds_to_break": ["Si159–H168"]}, "outcome": "One saddle was found on the path.", "values": [{"quantity": "barrier", "definition": "The energy of the saddle less that of the adsorbed complex. The path itself starts 0.20 eV above the latter, and no barrier between those two was calculated.", "eV": {"r²SCAN+rVV10": 0.73, "HSE06-D3(BJ)": 0.73, "rev-vdW-DF2": 0.79, "RPBE": 0.58, "ωB97M-V on a cluster": 0.93}, "agreement": "The slab's 3 methods with dispersion span 0.06 eV, or 8% of r²SCAN+rVV10's value.", "zero_point_term_to_add_eV": {"r²SCAN+rVV10": -0.06}}, {"quantity": "saddle's energy from the gas", "definition": "The energy of the saddle less that of the reactants apart. It's negative where the saddle lies below the gas's level.", "eV": {"r²SCAN+rVV10": -0.32, "HSE06-D3(BJ)": -0.49, "rev-vdW-DF2": -0.18, "RPBE": 0.69, "ωB97M-V on a cluster": -0.23}, "agreement": "The slab's 3 methods with dispersion agree on the sign, and span 0.31 eV, or 97% of r²SCAN+rVV10's value. RPBE, without dispersion, has the opposite sign to r²SCAN+rVV10.", "zero_point_term_to_add_eV": {"r²SCAN+rVV10": -0.02}}, {"quantity": "reverse barrier", "definition": "The energy of the saddle less that of the path's end.", "eV": {"r²SCAN+rVV10": 1.56, "HSE06-D3(BJ)": 1.57, "rev-vdW-DF2": 1.27, "RPBE": 1.16, "ωB97M-V on a cluster": 1.75}, "agreement": "The slab's 3 methods with dispersion span 0.30 eV, or 19% of r²SCAN+rVV10's value.", "zero_point_term_to_add_eV": {"r²SCAN+rVV10": -0.07}}, {"quantity": "largest rise", "definition": "Each method's own largest rise from one state to a later one, between the reactants and the products, among the states that it calculated. In r²SCAN+rVV10 it's from the adsorbed complex to the saddle.", "eV": {"r²SCAN+rVV10": 0.73, "HSE06-D3(BJ)": 0.73, "rev-vdW-DF2": 0.79, "RPBE": 0.69, "ωB97M-V on a cluster": 0.93}, "agreement": "The slab's 3 methods with dispersion span 0.06 eV, or 8% of r²SCAN+rVV10's value.", "zero_point_term_to_add_eV": {"r²SCAN+rVV10": -0.06}}, {"quantity": "adsorption energy", "definition": "The energy of the adsorbed complex less that of the reactants apart. It's negative where the gas binds, before it reacts. Only places near the reacting sites were searched.", "eV": {"r²SCAN+rVV10": -1.06, "HSE06-D3(BJ)": -1.22, "rev-vdW-DF2": -0.97, "RPBE": 0.1, "ωB97M-V on a cluster": -1.16}, "agreement": "The slab's 3 methods with dispersion agree on the sign, and span 0.25 eV, or 24% of r²SCAN+rVV10's value. RPBE, without dispersion, has the opposite sign to r²SCAN+rVV10.", "zero_point_term_to_add_eV": {"r²SCAN+rVV10": 0.05}}, {"quantity": "reaction energy", "definition": "The energy of the path's end less that of the reactants apart. It's negative where the step releases energy. The product is the minimum in which this path ends, and may not be the lowest.", "eV": {"r²SCAN+rVV10": -1.89, "HSE06-D3(BJ)": -2.06, "rev-vdW-DF2": -1.45, "RPBE": -0.47, "ωB97M-V on a cluster": -1.98}, "agreement": "The slab's 3 methods with dispersion agree on the sign, and span 0.61 eV, or 32% of r²SCAN+rVV10's value. RPBE, without dispersion, has the same sign as r²SCAN+rVV10.", "zero_point_term_to_add_eV": {"r²SCAN+rVV10": 0.06}}, {"quantity": "reaction energy to the lowest product found", "definition": "The same equation's energy, to the lowest product of a separate search over sites and conformers, which a learned potential proposed and DFT relaxed. No path to that product was calculated. This case's series take this value. Its route or site, before it relaxed: SiH(SiH₃)₂ goes to a surface Ge atom and H to the other. In it Ge11 is bonded to H168, Ge23, Ge27 and Ge12; Ge12 is bonded to Si159, Ge24, Ge28 and Ge11; Si159 is bonded to H169, Si160, Si164 and Ge12; H168 is bonded to Ge11.", "eV": {"r²SCAN+rVV10": -2.0, "HSE06-D3(BJ)": -2.17, "rev-vdW-DF2": -1.56, "RPBE": -0.53}, "agreement": "The slab's 3 methods with dispersion agree on the sign, and span 0.61 eV, or 30% of r²SCAN+rVV10's value. RPBE, without dispersion, has the same sign as r²SCAN+rVV10."}], "rate_constants": {"about": "log₁₀ of rates in s⁻¹ over one saddle at one site, by harmonic transition-state theory. Each takes its method's energies, and r²SCAN+rVV10's quantum vibrations of the atoms that the zero-point terms cover, with those under 50 cm⁻¹ raised to that. The spread is that of the methods with dispersion. It isn't the whole error, since tunnelling, other paths, anharmonic motion and the other atoms' entropy are left out. None is given where a barrier is too low for the theory, or from a molecule that the method binds by under 3kT. They haven't been checked against measurements, and aren't rates of growth or etching.", "tables": [{"of": "From the gas over the saddle. It's for a free site and an ideal gas at 1 Torr, and holds while adsorbed molecules mostly desorb again. None is given where they would mostly fill the site.", "rates": [{"celsius": 300, "log10_per_second": {"r²SCAN+rVV10": 2.9, "HSE06-D3(BJ)": 4.4, "rev-vdW-DF2": 1.6, "RPBE": -6.0, "ωB97M-V on a cluster": 2.1}, "spread_in_decades": 2.8}, {"celsius": 400, "log10_per_second": {"r²SCAN+rVV10": 2.6, "HSE06-D3(BJ)": 3.8, "rev-vdW-DF2": 1.5, "RPBE": -5.0, "ωB97M-V on a cluster": 1.9}, "spread_in_decades": 2.3}, {"celsius": 500, "log10_per_second": {"r²SCAN+rVV10": 2.4, "HSE06-D3(BJ)": 3.4, "rev-vdW-DF2": 1.4, "RPBE": -4.2, "ωB97M-V on a cluster": 1.7}, "spread_in_decades": 2.0}]}, {"of": "From the adsorbed complex over the saddle. The molecule can desorb instead, so this doesn't rank gases by how readily they react.", "rates": [{"celsius": 300, "log10_per_second": {"r²SCAN+rVV10": 7.0, "HSE06-D3(BJ)": 7.0, "rev-vdW-DF2": 6.5, "RPBE": null, "ωB97M-V on a cluster": 5.3}, "spread_in_decades": 1.7}, {"celsius": 400, "log10_per_second": {"r²SCAN+rVV10": 8.0, "HSE06-D3(BJ)": 8.0, "rev-vdW-DF2": 7.5, "RPBE": null, "ωB97M-V on a cluster": 6.5}, "spread_in_decades": 1.5}, {"celsius": 500, "log10_per_second": {"r²SCAN+rVV10": 8.6, "HSE06-D3(BJ)": 8.7, "rev-vdW-DF2": 8.3, "RPBE": null, "ωB97M-V on a cluster": 7.4}, "spread_in_decades": 1.3}]}, {"of": "Backwards from the path's end over the saddle.", "rates": [{"celsius": 300, "log10_per_second": {"r²SCAN+rVV10": 0.2, "HSE06-D3(BJ)": 0.2, "rev-vdW-DF2": 2.8, "RPBE": 3.8, "ωB97M-V on a cluster": -1.4}, "spread_in_decades": 4.2}, {"celsius": 400, "log10_per_second": {"r²SCAN+rVV10": 2.2, "HSE06-D3(BJ)": 2.2, "rev-vdW-DF2": 4.4, "RPBE": 5.2, "ωB97M-V on a cluster": 0.8}, "spread_in_decades": 3.6}, {"celsius": 500, "log10_per_second": {"r²SCAN+rVV10": 3.7, "HSE06-D3(BJ)": 3.6, "rev-vdW-DF2": 5.6, "RPBE": 6.3, "ωB97M-V on a cluster": 2.5}, "spread_in_decades": 3.1}]}]}, "states": {"about": "All of these are r²SCAN+rVV10's, unless a key names another method. An atom's number is its place in the cell, and a bonded neighbour is any atom within about 1.3 times the sum of the covalent radii, which at a saddle can be a mere contact. Energies count from the surface before the step, with any arriving gas far away. An imaginary wavenumber is from DFT's curvature along a direction that the optimiser's model gave, so its size is a lower limit. Stiff vibrations are the harmonic ones above 1300 cm⁻¹, of the atoms around the reacting bonds alone. Bader's charges are left out where their basins were doubtful, and on a slab with covalent bonds between like atoms, where their signs can mislead. Löwdin's are on another scale, and are too positive by the electrons that their orbitals miss, as their mean shows. A slab's gap and edges are those of the whole thin slab at its k-points, surface states and underside included, so they aren't the material's own. Those points omit Γ, so they can overstate even the slab's gap, and serve only to compare states. Where a molecule has no bound empty level, its LUMO is a state of its box. The dipole is the whole cell's, and is positive where its positive end is on top.", "in_order": [{"state": "the surface before the step", "is": "a minimum", "bonded_neighbours_Å": {"Ge11": "Ge23 2.43, Ge27 2.44, Ge12 2.53", "Ge12": "Ge11 2.53, Ge28 2.53, Ge24 2.53"}, "loewdin_charges_e": {"Ge11": 0.26, "Ge12": 0.01, "mean of all atoms": 0.03}, "gap_eV": {"r²SCAN+rVV10": 1.1, "HSE06-D3(BJ)": 1.51}, "band_edges_from_the_vacuum_eV": {"r²SCAN+rVV10": {"highest_filled": -6.46, "lowest_empty": -5.36}, "HSE06-D3(BJ)": {"highest_filled": -6.7, "lowest_empty": -5.19}}, "dipole_e_Å": -1.9}, {"state": "the arriving gas", "is": "a molecule of Si₃H₈", "lengths_Å": {"Si159–H168": 1.49}, "stiff_vibrations_per_cm": [2191, 2198, 2209, 2213, 2217, 2218, 2220, 2222], "bonded_neighbours_Å": {"Si159": "H169 1.49, H168 1.49, Si160 2.34, Si164 2.34", "H168": "Si159 1.49"}, "loewdin_charges_e": {"Si159": 0.24, "H168": -0.06, "mean of all atoms": 0.05}, "homo_lumo_gap_eV": {"r²SCAN+rVV10": 6.35, "HSE06-D3(BJ)": 6.88}}, {"state": "the adsorbed complex", "is": "a minimum off the path, the lowest that was found with the gas whole, which may lie at another site", "energy_eV": -1.06, "lengths_Å": {"Si159–H168": 1.49, "H163–Ge11": 1.69, "Si160–Cl154": 2.6}, "stiff_vibrations_per_cm": [1538, 2203, 2217, 2217, 2219, 2235, 2241, 2244], "bonded_neighbours_Å": {"Ge11": "H163 1.69, Ge27 2.45, Ge23 2.45, Ge12 2.60", "Cl154": "Ge10 2.25, Si160 2.60", "Si159": "H169 1.49, H168 1.49, Si160 2.34, Si164 2.34", "Si160": "H162 1.48, H161 1.48, H163 1.71, Si159 2.34, Cl154 2.60", "H163": "Ge11 1.69, Si160 1.71", "H168": "Si159 1.49"}, "loewdin_charges_e": {"Ge11": 0.18, "Cl154": -0.15, "Si159": 0.27, "Si160": 0.5, "H163": -0.08, "H168": -0.03, "mean of all atoms": 0.03}, "gap_eV": {"r²SCAN+rVV10": 1.69, "HSE06-D3(BJ)": 2.08}, "dipole_e_Å": -1.34, "other_bonds_since_the_reactants": "Ge11–H163 and Cl154–Si160 formed"}, {"state": "the path's start", "is": "a minimum", "energy_eV": -0.86, "lengths_Å": {"Si159–Ge12": 3.75, "H168–Ge11": 1.84, "Si159–H168": 1.59}}, {"state": "the saddle", "is": "a saddle", "energy_eV": -0.32, "lengths_Å": {"Si159–Ge12": 2.93, "H168–Ge11": 1.65, "Si159–H168": 1.84}, "angles_deg": {"H168–Si159–Ge12": 75, "Si159–H168–Ge11": 121}, "imaginary_wavenumber_per_cm": 127, "stiff_vibrations_per_cm": [1516, 2187, 2207, 2228, 2230, 2234, 2241, 2255], "bonded_neighbours_Å": {"Ge11": "H168 1.65, Ge23 2.45, Ge27 2.45, Ge12 2.52", "Ge12": "Ge28 2.49, Ge24 2.49, Ge11 2.52, Si159 2.93", "Si159": "H169 1.48, H168 1.84, Si164 2.34, Si160 2.36, Ge12 2.93", "H168": "Ge11 1.65, Si159 1.84"}, "loewdin_charges_e": {"Ge11": 0.14, "Ge12": -0.09, "Si159": 0.33, "H168": -0.04, "mean of all atoms": 0.03}, "gap_eV": {"r²SCAN+rVV10": 1.47, "HSE06-D3(BJ)": 1.84}, "dipole_e_Å": -1.44}, {"state": "the path's end", "is": "a minimum", "energy_eV": -1.89, "lengths_Å": {"Si159–Ge12": 2.4, "H168–Ge11": 1.53, "Si159–H168": 3.47}, "stiff_vibrations_per_cm": [2085, 2155, 2212, 2214, 2229, 2235, 2252, 2266], "bonded_neighbours_Å": {"Ge11": "H168 1.53, Ge23 2.43, Ge27 2.44, Ge12 2.51", "Ge12": "Si159 2.40, Ge24 2.47, Ge28 2.47, Ge11 2.51", "Si159": "H169 1.49, Si164 2.34, Si160 2.34, Ge12 2.40", "H168": "Ge11 1.53"}, "loewdin_charges_e": {"Ge11": 0.12, "Ge12": 0.02, "Si159": 0.14, "H168": 0.01, "mean of all atoms": 0.03}, "gap_eV": {"r²SCAN+rVV10": 1.75, "HSE06-D3(BJ)": 2.15}, "dipole_e_Å": -1.66}]}, "structures": {"about": "Positions in Å of the reacting groups and the atoms that hold them, with the vacuum along +z. The slab is periodic in its plane, so two bonded atoms may be printed a cell apart. The minima and saddles are r²SCAN+rVV10's.", "the path's start": "Ge11 9.02 8.00 15.20; Ge12 11.52 8.00 15.83; Ge23 8.11 6.00 14.09; Ge24 11.90 6.15 14.15; Ge27 8.09 9.99 14.09; Ge28 11.89 9.84 14.14; Si159 8.63 8.49 18.15; Si160 6.74 9.18 19.37; H161 5.88 10.11 18.61; H162 6.00 7.97 19.80; H163 7.34 9.86 20.54; Si164 9.89 6.76 19.10; H165 11.00 7.41 19.83; H166 9.03 5.98 20.03; H167 10.41 5.89 18.02; H168 8.07 7.95 16.77; H169 9.48 9.63 17.73", "the saddle": "Ge11 8.92 7.98 15.21; Ge12 11.40 7.99 15.65; Ge23 8.09 5.99 14.06; Ge24 11.91 6.10 14.11; Ge27 8.09 10.00 14.09; Ge28 11.90 9.89 14.12; Si159 9.83 8.59 18.05; Si160 7.88 8.31 19.34; H161 6.73 8.93 18.64; H162 7.64 6.85 19.54; H163 8.12 8.96 20.65; Si164 11.79 7.91 19.14; H165 12.89 8.72 18.57; H166 11.65 8.16 20.60; H167 12.00 6.47 18.90; H168 8.60 7.96 16.83; H169 9.88 9.97 17.52", "the path's end": "Ge11 8.73 7.99 15.36; Ge12 11.23 8.00 15.52; Ge23 8.09 6.03 14.07; Ge24 11.89 6.05 14.15; Ge27 8.10 9.96 14.07; Ge28 11.88 9.94 14.14; Si159 11.36 8.45 17.88; Si160 10.49 6.76 19.24; H161 9.49 5.93 18.53; H162 11.58 5.91 19.77; H163 9.83 7.48 20.36; Si164 13.32 9.33 18.82; H165 14.15 10.02 17.82; H166 12.86 10.29 19.86; H167 14.08 8.24 19.47; H168 8.11 7.99 16.76; H169 10.33 9.53 17.84"}, "run_times": ["relaxations with the learned potential PET-MAD and D3(BJ) (158 atoms): 47 s on 8 vCPUs (AMD EPYC).", "r²SCAN+rVV10 relaxation in our DFT code, with the learned potential PET-MAD choosing the steps, 10 runs (158 to 169 atoms): 113 to 343 s each on 16 vCPUs (AMD EPYC, Intel Xeon).", "r²SCAN+rVV10 single point in our DFT code, with a search for lower electronic states, 13 runs (158 to 169 atoms): 208 to 492 s each on 16 vCPUs (AMD EPYC, Intel Xeon, Intel Xeon 6975P-C).", "search for the step's paths with the learned potential PET-MAD and D3(BJ) (169 atoms): 7,333 s on 16 vCPUs (AMD EPYC).", "r²SCAN+rVV10 relaxation of a molecule in our DFT code, with the learned potential PET-MAD choosing the steps (11 atoms): 22 s on 8 vCPUs (AMD EPYC).", "r²SCAN+rVV10 single point of a molecule in our DFT code, with a search for lower electronic states (11 atoms): 31 s on 8 vCPUs (AMD EPYC).", "r²SCAN+rVV10 search for saddles and their ends in our DFT code, with the learned potential PET-MAD choosing the steps (169 atoms): 3,841 s on 16 vCPUs (AMD EPYC).", "search for the lowest product with the learned potential PET-MAD and D3(BJ) (169 atoms): 608 s on 16 vCPUs (AMD EPYC).", "rev-vdW-DF2 single point in our DFT code, with a search for lower electronic states, 2 runs (158 to 169 atoms): 186 to 216 s each on 16 vCPUs (AMD EPYC).", "RPBE single point in our DFT code, with a search for lower electronic states, 2 runs (158 to 169 atoms): 209 to 210 s each on 16 vCPUs (AMD EPYC).", "HSE06-D3(BJ) single point in our DFT code, with a search for lower electronic states, 2 runs (158 to 169 atoms): 41 to 45 s each on one H100.", "ωB97M-V single point in our DFT code, with a search for lower electronic states (169 atoms): 152 s on one H100.", "rev-vdW-DF2 single point of a molecule in our DFT code, with a search for lower electronic states (11 atoms): 13 s on 8 vCPUs (AMD EPYC).", "RPBE single point of a molecule in our DFT code, with a search for lower electronic states (11 atoms): 8 s on 8 vCPUs (AMD EPYC).", "HSE06-D3(BJ) single point of a molecule in our DFT code, with a search for lower electronic states (11 atoms): 28 s on 8 vCPUs (AMD EPYC).", "rev-vdW-DF2 single points on 3 structures in our DFT code, with a search for lower electronic states (169 atoms): 592 s on 16 vCPUs (AMD EPYC).", "RPBE single points on 3 structures in our DFT code, with a search for lower electronic states (169 atoms): 565 s on 16 vCPUs (AMD EPYC).", "HSE06-D3(BJ) single points on 3 structures in our DFT code, with a search for lower electronic states (169 atoms): 146 s on one H100.", "r²SCAN+rVV10 force constants by finite differences in our DFT code, 4 runs (158 to 169 atoms): 1,550 to 3,872 s each on 16 vCPUs (AMD EPYC).", "r²SCAN+rVV10 force constants by finite differences in our DFT code (11 atoms): 328 s on 8 vCPUs (AMD EPYC).", "single points of a molecule or a capped cluster in HSE06-D3(BJ), ωB97M-V, r²SCAN+rVV10, in a triple-zeta basis, in our DFT code, 4 runs (26 to 37 atoms): 39 to 94 s each on 16 vCPUs (AMD EPYC, Intel Xeon).", "single points of a molecule or a capped cluster in HSE06-D3(BJ), ωB97M-V, r²SCAN+rVV10, in a triple-zeta basis, in our DFT code (11 atoms): 5 s on 8 vCPUs (AMD EPYC)."]}